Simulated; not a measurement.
{"formula": "Ca3Ga2Al3", "space_group": "P6_3/mmc", "property": "electric field gradients and quadrupole couplings", "method": {"name": "r²SCAN", "program": "dft", "known_error": "In our tests on 74 crystals, 83 quadrupole couplings of various elements lay typically 10% from the measured ones, and within 25% four times in five, though small ones can be far off."}, "notes": ["The gradients are for atoms at rest. Vzz is the tensor's principal value of largest size. A coupling is the size of eQVzz/h, for the isotope's tabulated quadrupole moment Q (Stone, IAEA, INDC(NDS)-0833, 2021). A site's number counts its element's sites in the structure's order."], "caution": "Some of these results are doubtful; see the notes after them.", "values": {"sites": {"Ca1": {"Vzz_1e21_V_per_m2": 0.87, "asymmetry": 0.0, "isotope": "43Ca", "quadrupole_coupling_size_MHz": 0.858, "highest_NQR_line_MHz": 0.184}, "Ca2": {"Vzz_1e21_V_per_m2": -0.71, "asymmetry": 0.0, "isotope": "43Ca", "quadrupole_coupling_size_MHz": 0.704, "highest_NQR_line_MHz": 0.151}, "Ga": {"Vzz_1e21_V_per_m2": -2.92, "asymmetry": 0.0, "isotope": "69Ga", "quadrupole_coupling_size_MHz": 12.1, "highest_NQR_line_MHz": 6.04}, "Al": {"Vzz_1e21_V_per_m2": -0.79, "asymmetry": 0.13, "Vzz_axis": "at right angles to c", "isotope": "27Al", "quadrupole_coupling_size_MHz": 2.78, "highest_NQR_line_MHz": 0.833}}}, "structure": {"cell": {"a": 5.51, "c": 13.756}, "sites": [["Ca", "2a", 0, 0, 0], ["Ca", "4f", "1/3", "2/3", 0.1231], ["Ga", "4f", "1/3", "2/3", 0.5958], ["Al", "6h", 0.8365, 0.673, 0.25]], "relaxed_in": "r²SCAN", "starting_structure": "a guess, made by putting other elements into another crystal's structure, and relaxing or resizing it with learned potentials"}, "ground_state": {"method": "r²SCAN", "program": "dft", "energy_above_hull_meV_per_atom": 6, "magnetic_order": "none"}, "notes_on_the_results": {"notes": ["At Al, a coarser mesh of k-points changes the gradient by 5%.", "Among the atoms of Al, Vzz lies along 3 different directions.", "By Löwdin's projections, Al's p orbital along the axis of Vzz holds 0.85 electrons, and the two across it 0.72 each on average. These counts move charge from anions to cations, so they compare only between sites with like neighbours, and to about 0.03 electron. In our tests an imbalance of under 0.2 electron followed the gradient poorly.", "At Ca1, Ca2 and Ga, a coarser mesh of k-points may change the gradient by up to a quarter, or by 0.04 × 10²¹ V/m² where it is small."]}, "run_times": {"this_property": ["r²SCAN single point with electric field gradients (16 atoms, 720 k-points): 9 s on 16 vCPUs (AMD EPYC).", "r²SCAN single point with electric field gradients (16 atoms, 324 k-points): 18 s on 4 vCPUs (AMD EPYC).", "r²SCAN single point (16 atoms, 324 k-points): 26 s on 4 vCPUs (AMD EPYC).", "Together these used 5.3 vCPU-minutes."]}}